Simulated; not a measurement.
{"material": "amorphous Lu₀.₆Ga₀.₄O₁.₀₉N₀.₂₇ on SiGe", "family": "amorphous insulators on silicon, germanium and other cubic channels", "design": {"channel": "SiGe", "host": "Lu", "guest": "Ga", "share": 0.4, "nitrogen": 0.2}, "what": "one periodic stack of amorphous Lu₀.₆Ga₀.₄O₁.₀₉N₀.₂₇ and SiGe(001), with two interfaces", "formula": "Ga22Lu33Ge44N19O70Si44", "method": "A stack is periodic, with two abrupt interfaces on SiGe(001), and has no native oxide, interlayer, hydrogen or fixed charge. The insulator has just enough extra anions to take the electrons of the faces' cut bonds. The channel is an unstrained, ordered cell of eight atoms, and not a random alloy. The insulator was melted and quenched between the faces by the learned potential PET-MAD, with every mass set to 25 u, under restraints that keep the channel whole, its back bonds free of anions, the anions apart and the film unpolarised. Then r²SCAN relaxed it for up to about eight steps at one k-point, with the channel's inner planes held, and lined up the two sides by the potentials at their atoms. The insulator's edges are medians over 6 cells of the glass alone, which PET-MAD quenched and r²SCAN relaxed. They are from PBE0 with 1/ε∞ of exact exchange, in one snapshot of PET-MAD's zero-point and 300 K vibrations. The channel's edges are HSE06's at r²SCAN's lattice, with the valence edge raised as spin–orbit coupling raises r²SCAN's. The code is our DFT code, but for the channel's lattice and spin–orbit shift and the glass's ε∞, which are VASP's.", "check_against_measurements": {"summary": "This method failed its check, against internal photoemission from one group on 12 channels and photoemission from seven groups on silicon. Between channels, a change in the insulator's conduction edge over the channel's valence edge was 0.68 eV off (root mean square), where 0.5 was allowed and predicting no change gives 0.70. A change of insulator was 0.69 eV off for electrons, against 0.64, and 0.87 for holes, against 0.92. Without silica, both were about twice as far off as predicting no change. Against internal photoemission, the conduction edges of insulators other than silica lay 0.5 eV too low on silicon, on average, and 0.5 eV too high on germanium. Barriers for holes were 0.7 eV too high on average, and Al₂O₃'s and HfO₂'s on silicon 0.9 to 2.3 eV too high. Nine of the alloy channels weren't compared, SiGe among them. The channel's gap, which the barrier for electrons subtracts, is unchecked, as are the density, the permittivity and the bonds.", "properties": {}}, "caveats": ["The potential feels no long-range field, and it sets where the ions near the interface end up, and so the interface's dipole. Melting eight pairs again in r²SCAN moved their mean barriers by up to 0.7 eV, and the standard errors leave that out.", "A stack has a gap if r²SCAN gives it over 0.3 eV at its one k-point. The others are averaged in, and the mean is unsound if they are the majority.", "By our own rule, a cell is partly crystallised if its cations' strongest Bragg peak is over half a perfect crystal's. Glassy ones have 0.15 to 0.4 of it, and some lie between.", "The hybrid's gaps of these glasses can miss those of real films by about 2 eV either way. Silica's is 9.9 eV against a measured 8.9 (Afanas'ev and Stesmans, 2000)."], "this_stack": {"electron_barrier_ev": 0.81, "hole_barrier_ev": 2.41, "r2scan_gap_at_one_k_point_ev": 0.814}, "mean_of_all_stacks": {"electron_barrier_ev": 1.302, "hole_barrier_ev": 1.909, "percent_with_a_gap": 50.0}, "partly_crystallised": false, "strongest_bragg_peak_of_the_cations": 0.289, "mean_atom_of_the_channel_faces": {"bonds_to_insulator_anions": 2.062, "bonds_to_insulator_cations": 0.0, "bonds_along_the_face": 0.0, "share_with_under_four_bonds": 0.0}, "largest_force_left_ev_angstrom": 0.289, "quench_ps": 14.1, "structure_from_learned_potential": {"lattice_angstrom": [[11.106, 0.0, 0.0], [0.0, 11.106, 0.0], [0.0, 0.0, 31.669]], "sites_fractional": [["Si", 0.8873, 0.9875, 0.4606], ["Ge", 0.2614, 0.2468, 0.4427], ["Si", 0.9739, 0.4901, 0.4462], ["Ge", 0.2787, 0.7585, 0.4263], ["Si", 0.4796, 0.9711, 0.4381], ["Ge", 0.7575, 0.2793, 0.443], ["Si", 0.458, 0.4733, 0.4406], ["Ge", 0.7554, 0.7393, 0.4383], ["Si", 0.1128, 0.3717, 0.4015], ["Ge", 0.3806, 0.1188, 0.3951], ["Si", 0.1189, 0.8715, 0.3938], ["Ge", 0.3848, 0.6075, 0.3882], ["Si", 0.6134, 0.382, 0.3989], ["Ge", 0.8591, 0.1199, 0.4008], ["Si", 0.6191, 0.8651, 0.3962], ["Ge", 0.8774, 0.6122, 0.3934], ["Si", 0.9988, 0.2427, 0.3554], ["Ge", 0.2436, 0.9986, 0.3512], ["Si", 0.0032, 0.7442, 0.3507], ["Ge", 0.2356, 0.4914, 0.3513], ["Si", 0.5045, 0.2494, 0.3526], ["Ge", 0.7401, 0.9975, 0.3523], ["Si", 0.504, 0.7457, 0.3495], ["Ge", 0.7401, 0.4967, 0.3511], ["Si", 0.1223, 0.125, 0.3069], ["Ge", 0.3778, 0.375, 0.3069], ["Si", 0.1223, 0.625, 0.3069], ["Ge", 0.3778, 0.875, 0.3069], ["Si", 0.6223, 0.125, 0.3069], ["Ge", 0.8778, 0.375, 0.3069], ["Si", 0.6223, 0.625, 0.3069], ["Ge", 0.8778, 0.875, 0.3069], ["Si", 0.0027, 0.0, 0.263], ["Ge", 0.2472, 0.25, 0.263], ["Si", 0.0027, 0.5, 0.263], ["Ge", 0.2472, 0.75, 0.263], ["Si", 0.5027, 0.0, 0.263], ["Ge", 0.7472, 0.25, 0.263], ["Si", 0.5027, 0.5, 0.263], ["Ge", 0.7472, 0.75, 0.263], ["Si", 0.1223, 0.375, 0.2192], ["Ge", 0.3778, 0.125, 0.2192], ["Si", 0.1223, 0.875, 0.2192], ["Ge", 0.3778, 0.625, 0.2192], ["Si", 0.6223, 0.375, 0.2192], ["Ge", 0.8778, 0.125, 0.2192], ["Si", 0.6223, 0.875, 0.2192], ["Ge", 0.8778, 0.625, 0.2192], ["Si", 0.0027, 0.25, 0.1753], ["Ge", 0.2472, 0.0, 0.1753], ["Si", 0.0027, 0.75, 0.1753], ["Ge", 0.2472, 0.5, 0.1753], ["Si", 0.5027, 0.25, 0.1753], ["Ge", 0.7472, 0.0, 0.1753], ["Si", 0.5027, 0.75, 0.1753], ["Ge", 0.7472, 0.5, 0.1753], ["Si", 0.1223, 0.125, 0.1315], ["Ge", 0.3778, 0.375, 0.1315], ["Si", 0.1223, 0.625, 0.1315], ["Ge", 0.3778, 0.875, 0.1315], ["Si", 0.6223, 0.125, 0.1315], ["Ge", 0.8778, 0.375, 0.1315], ["Si", 0.6223, 0.625, 0.1315], ["Ge", 0.8778, 0.875, 0.1315], ["Si", 0.9996, 0.0072, 0.0876], ["Ge", 0.252, 0.2441, 0.0876], ["Si", 0.0008, 0.5042, 0.0867], ["Ge", 0.2452, 0.7522, 0.0849], ["Si", 0.5046, 0.9997, 0.0866], ["Ge", 0.7467, 0.2535, 0.0841], ["Si", 0.5023, 0.5014, 0.0858], ["Ge", 0.7508, 0.7487, 0.0904], ["Si", 0.1278, 0.3764, 0.0469], ["Ge", 0.3824, 0.1219, 0.04], ["Si", 0.1113, 0.8813, 0.0428], ["Ge", 0.386, 0.6347, 0.0411], ["Si", 0.6172, 0.3763, 0.0383], ["Ge", 0.8893, 0.1381, 0.0407], ["Si", 0.6372, 0.8774, 0.0472], ["Ge", 0.8801, 0.6391, 0.0433], ["Si", 0.0374, 0.2477, 0.9972], ["Ge", 0.227, 0.0134, 0.997], ["Si", 0.9703, 0.7892, 0.996], ["Ge", 0.2644, 0.4864, 0.0025], ["Si", 0.4713, 0.2702, 0.9942], ["Ge", 0.7688, 0.996, 0.0013], ["Si", 0.537, 0.7463, 0.002], ["Ge", 0.733, 0.5327, 0.0], ["Ga", 0.2583, 0.6043, 0.781], ["O", 0.1016, 0.3701, 0.6671], ["O", 0.4713, 0.5599, 0.4811], ["Lu", 0.0711, 0.1861, 0.6945], ["O", 0.0296, 0.9969, 0.4704], ["O", 0.4362, 0.2253, 0.6937], ["O", 0.3408, 0.7216, 0.9099], ["Lu", 0.3527, 0.6951, 0.6027], ["Ga", 0.7811, 0.6657, 0.8254], ["Lu", 0.6818, 0.484, 0.8956], ["O", 0.6212, 0.6411, 0.9804], ["Lu", 0.5886, 0.2587, 0.8038], ["O", 0.9157, 0.1921, 0.6388], ["Lu", 0.3884, 0.0669, 0.733], ["N", 0.1749, 0.9108, 0.5331], ["N", 0.7996, 0.3193, 0.7956], ["O", 0.2264, 0.8997, 0.8583], ["Ga", 0.892, 0.9533, 0.9166], ["Ga", 0.0088, 0.6731, 0.7614], ["Ga", 0.2283, 0.8668, 0.7569], ["Lu", 0.3657, 0.9414, 0.5256], ["O", 0.8454, 0.3945, 0.7094], ["O", 0.1348, 0.146, 0.9759], ["N", 0.0478, 0.1698, 0.5534], ["Ga", 0.833, 0.4509, 0.7632], ["Lu", 0.5629, 0.6609, 0.5287], ["N", 0.8977, 0.0459, 0.7993], ["O", 0.9098, 0.1078, 0.7181], ["O", 0.7451, 0.4203, 0.6383], ["O", 0.7, 0.0768, 0.9614], ["O", 0.2035, 0.6674, 0.5622], ["Lu", 0.007, 0.3554, 0.5255], ["Lu", 0.7671, 0.2688, 0.5994], ["Ga", 0.112, 0.0574, 0.515], ["Lu", 0.2788, 0.5445, 0.5191], ["Lu", 0.6161, 0.0975, 0.9017], ["O", 0.2703, 0.3404, 0.882], ["O", 0.7549, 0.9618, 0.886], ["N", 0.1038, 0.5341, 0.789], ["Lu", 0.9301, 0.4735, 0.6513], ["O", 0.4775, 0.1963, 0.8605], ["O", 0.8919, 0.3669, 0.4617], ["N", 0.2885, 0.4468, 0.7244], ["Ga", 0.2273, 0.9602, 0.6642], ["Lu", 0.6521, 0.3274, 0.696], ["N", 0.0428, 0.6037, 0.7036], ["Ga", 0.7601, 0.9606, 0.8267], ["Lu", 0.245, 0.2222, 0.5666], ["Ga", 0.2648, 0.4116, 0.6623], ["O", 0.57, 0.2854, 0.5817], ["O", 0.1615, 0.1005, 0.6349], ["O", 0.9299, 0.7998, 0.5373], ["N", 0.1898, 0.0145, 0.7219], ["Ga", 0.8405, 0.9522, 0.5584], ["O", 0.7864, 0.6596, 0.676], ["Ga", 0.4741, 0.4148, 0.5999], ["Lu", 0.6567, 0.5928, 0.6346], ["O", 0.683, 0.1115, 0.8311], ["Ga", 0.8164, 0.1692, 0.7646], ["N", 0.4013, 0.984, 0.6627], ["N", 0.1641, 0.8089, 0.6476], ["O", 0.3797, 0.9254, 0.7828], ["N", 0.9252, 0.9389, 0.6122], ["N", 0.0671, 0.8336, 0.7781], ["O", 0.2869, 0.5745, 0.6527], ["Lu", 0.3171, 0.5437, 0.8915], ["Lu", 0.5963, 0.1395, 0.531], ["Lu", 0.1178, 0.224, 0.9056], ["O", 0.2502, 0.9385, 0.9471], ["N", 0.3724, 0.2104, 0.7831], ["O", 0.5426, 0.4099, 0.7472], ["O", 0.3765, 0.8719, 0.4545], ["N", 0.8822, 0.8982, 0.9733], ["Lu", 0.7955, 0.0352, 0.6665], ["N", 0.0049, 0.5583, 0.4928], ["Ga", 0.9718, 0.9596, 0.7516], ["O", 0.4078, 0.1026, 0.5645], ["O", 0.5567, 0.6842, 0.7481], ["Lu", 0.8556, 0.2263, 0.8532], ["Lu", 0.0617, 0.7855, 0.4846], ["O", 0.4544, 0.8012, 0.555], ["Ga", 0.1916, 0.6806, 0.6865], ["O", 0.4914, 0.8487, 0.9705], ["O", 0.0341, 0.7071, 0.9594], ["O", 0.8821, 0.8423, 0.4492], ["Lu", 0.9475, 0.7597, 0.6624], ["Lu", 0.8727, 0.6128, 0.5471], ["Ga", 0.012, 0.0913, 0.605], ["O", 0.5215, 0.4581, 0.6578], ["O", 0.4746, 0.9619, 0.8863], ["O", 0.1165, 0.5926, 0.8818], ["O", 0.8092, 0.0095, 0.5032], ["O", 0.0112, 0.3275, 0.9542], ["O", 0.972, 0.0987, 0.8933], ["O", 0.8748, 0.5633, 0.864], ["Lu", 0.4445, 0.5795, 0.7082], ["Lu", 0.0589, 0.9736, 0.8394], ["O", 0.6633, 0.1755, 0.6525], ["Lu", 0.5191, 0.7269, 0.8109], ["O", 0.2005, 0.5163, 0.9526], ["O", 0.5007, 0.7104, 0.6546], ["O", 0.6338, 0.6016, 0.8439], ["O", 0.6576, 0.1744, 0.744], ["Ga", 0.5138, 0.8685, 0.6681], ["N", 0.2879, 0.7128, 0.7359], ["O", 0.3584, 0.3744, 0.459], ["O", 0.7084, 0.3007, 0.8846], ["O", 0.7, 0.6334, 0.5732], ["O", 0.3632, 0.6032, 0.8242], ["O", 0.4899, 0.4577, 0.9031], ["O", 0.7216, 0.6807, 0.4884], ["O", 0.8047, 0.508, 0.95], ["O", 0.2386, 0.1651, 0.4927], ["O", 0.9609, 0.6414, 0.6091], ["O", 0.3381, 0.3175, 0.6195], ["Ga", 0.1105, 0.4489, 0.7311], ["O", 0.1909, 0.3852, 0.5396], ["O", 0.365, 0.3682, 0.9853], ["O", 0.8959, 0.4123, 0.573], ["O", 0.4915, 0.2186, 0.9461], ["O", 0.6592, 0.9046, 0.688], ["O", 0.6937, 0.2528, 0.4925], ["O", 0.7218, 0.0691, 0.5761], ["O", 0.0942, 0.29, 0.752], ["Ga", 0.0223, 0.5109, 0.8417], ["Lu", 0.356, 0.0373, 0.8395], ["Lu", 0.4758, 0.154, 0.6321], ["N", 0.7103, 0.8151, 0.8048], ["O", 0.2261, 0.6852, 0.4727], ["Ga", 0.3975, 0.3249, 0.7404], ["Ga", 0.3977, 0.8697, 0.925], ["Lu", 0.1531, 0.7821, 0.9061], ["Lu", 0.0845, 0.8037, 0.5825], ["Lu", 0.0047, 0.5261, 0.9358], ["O", 0.5175, 0.0224, 0.4845], ["O", 0.884, 0.877, 0.711], ["O", 0.0267, 0.3444, 0.8586], ["N", 0.4366, 0.5475, 0.5689], ["Ga", 0.429, 0.3052, 0.8996], ["N", 0.8472, 0.6166, 0.7721], ["Lu", 0.2025, 0.2897, 0.8096], ["O", 0.9879, 0.8544, 0.8838], ["O", 0.1789, 0.1338, 0.8444], ["Lu", 0.728, 0.7623, 0.7341]]}, "structure_after_r2scan": {"lattice_angstrom": [[11.106, 0.0, 0.0], [0.0, 11.106, 0.0], [0.0, 0.0, 31.669]], "sites_fractional": [["Si", 0.8728, 0.9905, 0.4627], ["Ge", 0.2645, 0.2527, 0.4411], ["Si", 0.975, 0.4959, 0.4444], ["Ge", 0.2755, 0.7656, 0.4249], ["Si", 0.4801, 0.975, 0.4371], ["Ge", 0.7569, 0.2843, 0.4437], ["Si", 0.4584, 0.481, 0.4387], ["Ge", 0.7564, 0.7385, 0.4376], ["Si", 0.1135, 0.3734, 0.4013], ["Ge", 0.382, 0.1226, 0.3941], ["Si", 0.1163, 0.8834, 0.395], ["Ge", 0.3807, 0.613, 0.3876], ["Si", 0.6152, 0.3853, 0.3993], ["Ge", 0.8517, 0.1223, 0.4024], ["Si", 0.6182, 0.864, 0.3965], ["Ge", 0.8801, 0.6173, 0.3919], ["Si", 0.9975, 0.2423, 0.3559], ["Ge", 0.2457, 0.9993, 0.3505], ["Si", 0.008, 0.7508, 0.3507], ["Ge", 0.236, 0.4906, 0.3506], ["Si", 0.5064, 0.252, 0.3521], ["Ge", 0.7401, 0.9967, 0.3523], ["Si", 0.5036, 0.7463, 0.3489], ["Ge", 0.7419, 0.4983, 0.3505], ["Si", 0.1223, 0.125, 0.3069], ["Ge", 0.3778, 0.375, 0.3069], ["Si", 0.1223, 0.625, 0.3069], ["Ge", 0.3778, 0.875, 0.3069], ["Si", 0.6223, 0.125, 0.3069], ["Ge", 0.8778, 0.375, 0.3069], ["Si", 0.6223, 0.625, 0.3069], ["Ge", 0.8778, 0.875, 0.3069], ["Si", 0.0027, 0.0, 0.263], ["Ge", 0.2472, 0.25, 0.263], ["Si", 0.0027, 0.5, 0.263], ["Ge", 0.2472, 0.75, 0.263], ["Si", 0.5027, 0.0, 0.263], ["Ge", 0.7472, 0.25, 0.263], ["Si", 0.5027, 0.5, 0.263], ["Ge", 0.7472, 0.75, 0.263], ["Si", 0.1223, 0.375, 0.2192], ["Ge", 0.3778, 0.125, 0.2192], ["Si", 0.1223, 0.875, 0.2192], ["Ge", 0.3778, 0.625, 0.2192], ["Si", 0.6223, 0.375, 0.2192], ["Ge", 0.8778, 0.125, 0.2192], ["Si", 0.6223, 0.875, 0.2192], ["Ge", 0.8778, 0.625, 0.2192], ["Si", 0.0027, 0.25, 0.1753], ["Ge", 0.2472, 0.0, 0.1753], ["Si", 0.0027, 0.75, 0.1753], ["Ge", 0.2472, 0.5, 0.1753], ["Si", 0.5027, 0.25, 0.1753], ["Ge", 0.7472, 0.0, 0.1753], ["Si", 0.5027, 0.75, 0.1753], ["Ge", 0.7472, 0.5, 0.1753], ["Si", 0.1223, 0.125, 0.1315], ["Ge", 0.3778, 0.375, 0.1315], ["Si", 0.1223, 0.625, 0.1315], ["Ge", 0.3778, 0.875, 0.1315], ["Si", 0.6223, 0.125, 0.1315], ["Ge", 0.8778, 0.375, 0.1315], ["Si", 0.6223, 0.625, 0.1315], ["Ge", 0.8778, 0.875, 0.1315], ["Si", 0.999, 0.0073, 0.0873], ["Ge", 0.2529, 0.2435, 0.0878], ["Si", 0.0007, 0.5044, 0.087], ["Ge", 0.2451, 0.7521, 0.0854], ["Si", 0.5048, 0.9994, 0.087], ["Ge", 0.7476, 0.2531, 0.0846], ["Si", 0.5009, 0.5021, 0.0859], ["Ge", 0.7516, 0.7477, 0.0907], ["Si", 0.1281, 0.3767, 0.0475], ["Ge", 0.3837, 0.1211, 0.0398], ["Si", 0.1103, 0.8792, 0.0428], ["Ge", 0.3841, 0.6348, 0.0408], ["Si", 0.6185, 0.3771, 0.039], ["Ge", 0.8874, 0.1371, 0.0397], ["Si", 0.6378, 0.8768, 0.048], ["Ge", 0.8811, 0.6388, 0.0424], ["Si", 0.0395, 0.2482, 0.9981], ["Ge", 0.2268, 0.0129, 0.9985], ["Si", 0.9705, 0.7891, 0.9952], ["Ge", 0.2638, 0.4852, 0.0028], ["Si", 0.4724, 0.2729, 0.9957], ["Ge", 0.7678, 0.9916, 0.0011], ["Si", 0.5381, 0.7455, 0.0035], ["Ge", 0.7335, 0.5308, 0.0001], ["Ga", 0.27, 0.5962, 0.7778], ["O", 0.113, 0.3793, 0.6692], ["O", 0.4726, 0.5688, 0.4789], ["Lu", 0.068, 0.1951, 0.6923], ["O", 0.0124, 0.0066, 0.4749], ["O", 0.4031, 0.245, 0.6913], ["O", 0.3423, 0.7233, 0.9107], ["Lu", 0.3585, 0.6949, 0.6025], ["Ga", 0.7943, 0.6657, 0.8275], ["Lu", 0.6911, 0.4711, 0.8933], ["O", 0.6237, 0.6416, 0.9822], ["Lu", 0.592, 0.2503, 0.8049], ["O", 0.9181, 0.2017, 0.6366], ["Lu", 0.3655, 0.0814, 0.7326], ["N", 0.177, 0.9151, 0.5314], ["N", 0.809, 0.3176, 0.7983], ["O", 0.2326, 0.9043, 0.8602], ["Ga", 0.9017, 0.9613, 0.9165], ["Ga", 0.0174, 0.6768, 0.7626], ["Ga", 0.2298, 0.8658, 0.7577], ["Lu", 0.3681, 0.9465, 0.5247], ["O", 0.854, 0.4008, 0.7118], ["O", 0.1391, 0.1481, 0.9776], ["N", 0.0549, 0.1777, 0.5531], ["Ga", 0.8412, 0.4516, 0.7668], ["Lu", 0.5648, 0.6675, 0.5279], ["N", 0.9008, 0.0545, 0.7983], ["O", 0.9077, 0.1148, 0.7151], ["O", 0.7585, 0.433, 0.6378], ["O", 0.6933, 0.066, 0.9611], ["O", 0.2091, 0.6687, 0.562], ["Lu", 0.0094, 0.3596, 0.5214], ["Lu", 0.7735, 0.2847, 0.5972], ["Ga", 0.1142, 0.0629, 0.5145], ["Lu", 0.2823, 0.551, 0.5167], ["Lu", 0.6161, 0.1005, 0.9014], ["O", 0.2764, 0.3478, 0.8825], ["O", 0.7822, 0.0137, 0.8807], ["N", 0.1103, 0.5344, 0.7896], ["Lu", 0.938, 0.493, 0.6562], ["O", 0.4751, 0.1995, 0.8634], ["O", 0.8949, 0.3707, 0.4593], ["N", 0.2946, 0.4611, 0.7292], ["Ga", 0.2247, 0.9642, 0.6644], ["Lu", 0.6659, 0.3416, 0.6952], ["N", 0.0496, 0.6099, 0.7049], ["Ga", 0.761, 0.9665, 0.823], ["Lu", 0.2518, 0.2321, 0.5627], ["Ga", 0.2803, 0.4085, 0.6643], ["O", 0.577, 0.2893, 0.5799], ["O", 0.1618, 0.1042, 0.6355], ["O", 0.9313, 0.806, 0.5376], ["N", 0.1726, 0.0165, 0.7223], ["Ga", 0.842, 0.9501, 0.5599], ["O", 0.7973, 0.6639, 0.6771], ["Ga", 0.482, 0.4204, 0.5975], ["Lu", 0.6653, 0.6047, 0.6344], ["O", 0.6383, 0.0801, 0.8232], ["Ga", 0.8235, 0.1778, 0.7622], ["N", 0.4006, 0.9938, 0.6665], ["N", 0.1698, 0.8104, 0.647], ["O", 0.3705, 0.9416, 0.7807], ["N", 0.9322, 0.9433, 0.6127], ["N", 0.0707, 0.8376, 0.78], ["O", 0.2967, 0.5737, 0.6538], ["Lu", 0.3217, 0.5471, 0.8908], ["Lu", 0.609, 0.1332, 0.5314], ["Lu", 0.1296, 0.2298, 0.9068], ["O", 0.2514, 0.9372, 0.9489], ["N", 0.3834, 0.2223, 0.7838], ["O", 0.5487, 0.4266, 0.7423], ["O", 0.3753, 0.8779, 0.4535], ["N", 0.8828, 0.8978, 0.9719], ["Lu", 0.791, 0.0464, 0.6626], ["N", 0.0035, 0.5656, 0.4908], ["Ga", 0.9876, 0.9705, 0.7492], ["O", 0.4127, 0.1049, 0.5645], ["O", 0.5655, 0.6935, 0.7473], ["Lu", 0.8706, 0.2147, 0.8544], ["Lu", 0.0587, 0.7938, 0.4834], ["O", 0.4553, 0.8064, 0.5546], ["Ga", 0.1983, 0.6821, 0.6864], ["O", 0.4923, 0.8459, 0.9714], ["O", 0.0339, 0.7069, 0.9586], ["O", 0.8769, 0.846, 0.4503], ["Lu", 0.9535, 0.7766, 0.6609], ["Lu", 0.8724, 0.616, 0.5456], ["Ga", 0.0155, 0.0977, 0.6039], ["O", 0.5301, 0.4654, 0.655], ["O", 0.4789, 0.9608, 0.888], ["O", 0.1231, 0.5953, 0.8818], ["O", 0.788, 0.0056, 0.5049], ["O", 0.0137, 0.3275, 0.955], ["O", 0.9953, 0.0991, 0.8953], ["O", 0.8838, 0.561, 0.8668], ["Lu", 0.4538, 0.5874, 0.7074], ["Lu", 0.0674, 0.9747, 0.8387], ["O", 0.6583, 0.1883, 0.6528], ["Lu", 0.5327, 0.716, 0.8114], ["O", 0.2006, 0.5164, 0.9527], ["O", 0.5054, 0.7198, 0.6544], ["O", 0.647, 0.5896, 0.8416], ["O", 0.6651, 0.1926, 0.742], ["Ga", 0.5143, 0.8772, 0.671], ["N", 0.2951, 0.7182, 0.7355], ["O", 0.3595, 0.3817, 0.4575], ["O", 0.7091, 0.2842, 0.881], ["O", 0.7024, 0.6503, 0.5733], ["O", 0.3711, 0.5992, 0.8233], ["O", 0.4988, 0.4613, 0.9029], ["O", 0.726, 0.6769, 0.4878], ["O", 0.8031, 0.5019, 0.9497], ["O", 0.2418, 0.1696, 0.4908], ["O", 0.9623, 0.6468, 0.6089], ["O", 0.3428, 0.3257, 0.6161], ["Ga", 0.1161, 0.452, 0.7316], ["O", 0.1939, 0.3926, 0.5356], ["O", 0.365, 0.3679, 0.9848], ["O", 0.8884, 0.4182, 0.5649], ["O", 0.4988, 0.2227, 0.9478], ["O", 0.666, 0.9077, 0.6863], ["O", 0.703, 0.2564, 0.495], ["O", 0.7296, 0.0693, 0.581], ["O", 0.1025, 0.2912, 0.7515], ["Ga", 0.0305, 0.5108, 0.842], ["Lu", 0.366, 0.0399, 0.8397], ["Lu", 0.4724, 0.1641, 0.6325], ["N", 0.7192, 0.8115, 0.8085], ["O", 0.2228, 0.6932, 0.4716], ["Ga", 0.4062, 0.3384, 0.7419], ["Ga", 0.3991, 0.8709, 0.9261], ["Lu", 0.1549, 0.7838, 0.9068], ["Lu", 0.091, 0.804, 0.5811], ["Lu", 0.0048, 0.5254, 0.9344], ["O", 0.5194, 0.0279, 0.4832], ["O", 0.8923, 0.8803, 0.7127], ["O", 0.0303, 0.3461, 0.8617], ["N", 0.4415, 0.5522, 0.5665], ["Ga", 0.4328, 0.3107, 0.902], ["N", 0.8572, 0.6178, 0.774], ["Lu", 0.2112, 0.2949, 0.8094], ["O", 0.9896, 0.8567, 0.8831], ["O", 0.1884, 0.1379, 0.8434], ["Lu", 0.7407, 0.7662, 0.735]]}, "definitions": "The barrier for holes is the channel's valence edge less the insulator's, and that for electrons is the insulator's conduction edge less the channel's. By our own rule, the glass's valence edge passes over one filled level for every 20 anions, which in oxides usually puts it 0.2 to 0.7 eV under the highest, and with nitrogen can put it further. Its conduction edge passes over up to as many empty levels that are spread over fewer than ten atoms.", "run_times": ["r²SCAN and HSE06 on the channel's crystal in our DFT code (8 atoms): 40 s on 16 vCPUs (AMD EPYC).", "melt, quench and vibrations of the glass with PET-MAD, 6 runs (111 atoms): 1,214 to 3,063 s each on 4 vCPUs (AMD EPYC, Intel Xeon).", "r²SCAN relaxation of the glass in our DFT code, 6 runs (111 atoms): 275 to 1,348 s each on 16 vCPUs (AMD EPYC, Intel Xeon).", "levels of the glass in our DFT code, once with HSE06 and twice with dielectric-dependent PBE0, 6 runs (111 atoms): 547 to 799 s each on 16 vCPUs (AMD EPYC).", "melt and quench of the insulator on the channel with PET-MAD, 10 runs (232 atoms): 515 to 1,871 s each on 16 vCPUs (AMD EPYC, Intel Xeon).", "r²SCAN relaxation of the stack in our DFT code, 10 runs (232 atoms): 303 to 529 s each on 16 vCPUs (AMD EPYC)."]}